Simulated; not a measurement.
{"material": "amorphous Lu₀.₆Zr₀.₄O₁.₇ on GaN", "family": "amorphous insulators on GaN and silicon carbide", "design": {"channel": "GaN", "host": "Lu", "guest": "Zr", "share": 0.4, "nitrogen": 0}, "what": "one periodic stack of amorphous Lu₀.₆Zr₀.₄O₁.₇ and GaN(0001), with two interfaces", "formula": "Ga120Lu24Zr16H18N120O77", "method": "Quenched from the melt with the learned potential PET-MAD, and partly relaxed in r²SCAN with the channel's inner planes held. The barriers use this stack's line-up, HSE06 edges for the channel, and dielectric-dependent PBE0 edges for the vibrating glass. The channel is two mirrored halves, whose backs are capped with hydrogen and face each other across a gap.", "check_against_measurements": {"summary": "Barriers for holes were compared with 18 photoemission values from three groups, mostly of simple oxides on GaN. A change of insulator within one group's values was 0.63 eV off, against 1.03 eV for predicting no change, but among the metal oxides alone it was hardly better than predicting no change. Barriers for electrons failed the same check (1.6 eV off, no better than no change), and oxynitrides, the interface's own dipole and the other properties are unchecked.", "properties": {"barrier for holes": {"bar": "missed, with an error in a change of 0.63 eV, where 0.5 was allowed and predicting no change gives 1.03", "least_change_taken_as_resolved": "0.65 eV"}}, "failed": {"barrier for electrons": "an error in a change of 1.63 eV, against a bar of 0.50 and 1.60 for predicting no change"}}, "known_limit": "Against 12 measured cases on GaN and SiC, ten of this method's conduction edges were within about 0.8 eV, as often high as low. MgO's was about 3 eV too low, and that of an oxide of Al and Ti 1.5 eV too high. So a change in the barrier for electrons between insulators was no better than predicting none.", "caveats": ["By our own rule, a cell is partly crystallised if its cations' strongest Bragg peak is over half a perfect crystal's. Glassy ones have 0.15 to 0.4 of it, and some lie between.", "The hybrid's gaps of these glasses can miss those of real films by about 2 eV either way. Silica's is 9.9 eV against a measured 8.9 (Afanas'ev and Stesmans, 2000), and MgO's barriers on GaN are 2.3 eV for holes and 0.1 for electrons, against a measured 1.2 and 2.8 (Supardan and colleagues, 2019)."], "quench_ps": 13.8, "partly_crystallised": false, "strongest_bragg_peak_of_the_cations": 0.317, "barriers_ev": {"electrons": 1.424, "holes": 1.182}, "r2scan_gap_at_one_k_point_ev": 2.408, "largest_force_left_ev_angstrom": 0.108, "structure_from_learned_potential": {"lattice_angstrom": [[9.567, 5.524, 0.0], [-9.567, 5.524, 0.0], [0.0, 0.0, 46.032]], "sites_fractional": [["Ga", 0.9997, 0.4997, 0.6106], ["Ga", 0.1604, 0.8305, 0.6057], ["Ga", 0.9986, 0.0004, 0.6052], ["Ga", 0.1699, 0.3353, 0.6078], ["Ga", 0.3328, 0.6699, 0.6082], ["Ga", 0.329, 0.1591, 0.6104], ["Ga", 0.4989, 0.4967, 0.6092], ["Ga", 0.6651, 0.8312, 0.6114], ["Ga", 0.4989, 0.0008, 0.6082], ["Ga", 0.6681, 0.3336, 0.6127], ["Ga", 0.8324, 0.6681, 0.6098], ["Ga", 0.8343, 0.1666, 0.6106], ["N", 0.1629, 0.6633, 0.5945], ["N", 0.3311, 0.9965, 0.5944], ["N", 0.1686, 0.1683, 0.5946], ["N", 0.3359, 0.5032, 0.5954], ["N", 0.5018, 0.8338, 0.5955], ["N", 0.5, 0.3291, 0.5966], ["N", 0.6649, 0.6661, 0.5961], ["N", 0.8279, 0.9985, 0.5955], ["N", 0.6688, 0.1695, 0.5966], ["N", 0.8325, 0.5004, 0.5972], ["N", 0.9942, 0.8311, 0.5934], ["N", 0.9994, 0.3324, 0.5958], ["Ga", 0.1658, 0.6654, 0.5526], ["Ga", 0.3335, 0.0003, 0.5526], ["Ga", 0.168, 0.1675, 0.5525], ["Ga", 0.3342, 0.5006, 0.5529], ["Ga", 0.5008, 0.8334, 0.5532], ["Ga", 0.5005, 0.3324, 0.5539], ["Ga", 0.6666, 0.6671, 0.5535], ["Ga", 0.8313, 0.9997, 0.5531], ["Ga", 0.6675, 0.1679, 0.5538], ["Ga", 0.8329, 0.4997, 0.554], ["Ga", 0.9986, 0.8323, 0.5519], ["Ga", 0.9995, 0.333, 0.5533], ["N", 0.0, 0.5, 0.5392], ["N", 0.1667, 0.8333, 0.5392], ["N", 0.0, 0.0, 0.5392], ["N", 0.1667, 0.3333, 0.5392], ["N", 0.3333, 0.6667, 0.5392], ["N", 0.3333, 0.1667, 0.5392], ["N", 0.5, 0.5, 0.5392], ["N", 0.6667, 0.8333, 0.5392], ["N", 0.5, 0.0, 0.5392], ["N", 0.6667, 0.3333, 0.5392], ["N", 0.8333, 0.6667, 0.5392], ["N", 0.8333, 0.1667, 0.5392], ["Ga", 0.0, 0.5, 0.4967], ["Ga", 0.1667, 0.8333, 0.4967], ["Ga", 0.0, 0.0, 0.4967], ["Ga", 0.1667, 0.3333, 0.4967], ["Ga", 0.3333, 0.6667, 0.4967], ["Ga", 0.3333, 0.1667, 0.4967], ["Ga", 0.5, 0.5, 0.4967], ["Ga", 0.6667, 0.8333, 0.4967], ["Ga", 0.5, 0.0, 0.4967], ["Ga", 0.6667, 0.3333, 0.4967], ["Ga", 0.8333, 0.6667, 0.4967], ["Ga", 0.8333, 0.1667, 0.4967], ["N", 0.1667, 0.6667, 0.4828], ["N", 0.3333, 1.0, 0.4828], ["N", 0.1667, 0.1667, 0.4828], ["N", 0.3333, 0.5, 0.4828], ["N", 0.5, 0.8333, 0.4828], ["N", 0.5, 0.3333, 0.4828], ["N", 0.6667, 0.6667, 0.4828], ["N", 0.8333, 1.0, 0.4828], ["N", 0.6667, 0.1667, 0.4828], ["N", 0.8333, 0.5, 0.4828], ["N", 0.0, 0.8333, 0.4828], ["N", 1.0, 0.3333, 0.4828], ["Ga", 0.1667, 0.6667, 0.4403], ["Ga", 0.3333, 1.0, 0.4403], ["Ga", 0.1667, 0.1667, 0.4403], ["Ga", 0.3333, 0.5, 0.4403], ["Ga", 0.5, 0.8333, 0.4403], ["Ga", 0.5, 0.3333, 0.4403], ["Ga", 0.6667, 0.6667, 0.4403], ["Ga", 0.8333, 1.0, 0.4403], ["Ga", 0.6667, 0.1667, 0.4403], ["Ga", 0.8333, 0.5, 0.4403], ["Ga", 0.0, 0.8333, 0.4403], ["Ga", 1.0, 0.3333, 0.4403], ["N", 0.0, 0.5, 0.4264], ["N", 0.1667, 0.8333, 0.4264], ["N", 0.0, 0.0, 0.4264], ["N", 0.1667, 0.3333, 0.4264], ["N", 0.3333, 0.6667, 0.4264], ["N", 0.3333, 0.1667, 0.4264], ["N", 0.5, 0.5, 0.4264], ["N", 0.6667, 0.8333, 0.4264], ["N", 0.5, 0.0, 0.4264], ["N", 0.6667, 0.3333, 0.4264], ["N", 0.8333, 0.6667, 0.4264], ["N", 0.8333, 0.1667, 0.4264], ["Ga", 0.0, 0.5, 0.3838], ["Ga", 0.1667, 0.8333, 0.3838], ["Ga", 0.0, 0.0, 0.3838], ["Ga", 0.1667, 0.3333, 0.3838], ["Ga", 0.3333, 0.6667, 0.3838], ["Ga", 0.3333, 0.1667, 0.3838], ["Ga", 0.5, 0.5, 0.3838], ["Ga", 0.6667, 0.8333, 0.3838], ["Ga", 0.5, 0.0, 0.3838], ["Ga", 0.6667, 0.3333, 0.3838], ["Ga", 0.8333, 0.6667, 0.3838], ["Ga", 0.8333, 0.1667, 0.3838], ["N", 0.1667, 0.6667, 0.3699], ["N", 0.3333, 1.0, 0.3699], ["N", 0.1667, 0.1667, 0.3699], ["N", 0.3333, 0.5, 0.3699], ["N", 0.5, 0.8333, 0.3699], ["N", 0.5, 0.3333, 0.3699], ["N", 0.6667, 0.6667, 0.3699], ["N", 0.8333, 1.0, 0.3699], ["N", 0.6667, 0.1667, 0.3699], ["N", 0.8333, 0.5, 0.3699], ["N", 0.0, 0.8333, 0.3699], ["N", 1.0, 0.3333, 0.3699], ["H", 0.3333, 1.0, 0.3478], ["H", 0.1667, 0.1667, 0.3478], ["H", 0.3333, 0.5, 0.3478], ["H", 0.5, 0.8333, 0.3478], ["H", 0.6667, 0.6667, 0.3478], ["H", 0.6667, 0.1667, 0.3478], ["H", 0.8333, 0.5, 0.3478], ["H", 0.0, 0.8333, 0.3478], ["H", 1.0, 0.3333, 0.3478], ["Ga", 0.9954, 0.4968, 0.0005], ["Ga", 0.1594, 0.8273, 0.9999], ["Ga", 0.006, 0.0065, 0.0004], ["Ga", 0.1618, 0.3351, 0.0011], ["Ga", 0.3311, 0.6673, 0.9996], ["Ga", 0.3325, 0.1768, 0.0013], ["Ga", 0.5028, 0.5078, 0.0003], ["Ga", 0.6703, 0.8378, 0.0013], ["Ga", 0.4931, 0.0015, 0.9969], ["Ga", 0.6675, 0.3337, 0.9996], ["Ga", 0.8325, 0.6652, 0.0], ["Ga", 0.8305, 0.1637, 0.0019], ["N", 0.1648, 0.6653, 0.0141], ["N", 0.3283, 0.0013, 0.0119], ["N", 0.1667, 0.172, 0.0155], ["N", 0.333, 0.5026, 0.0138], ["N", 0.4985, 0.8379, 0.0121], ["N", 0.5041, 0.3396, 0.0135], ["N", 0.6681, 0.6698, 0.0147], ["N", 0.8368, 0.0016, 0.015], ["N", 0.66, 0.1636, 0.013], ["N", 0.8306, 0.4986, 0.0142], ["N", 0.9984, 0.8341, 0.0138], ["N", 0.9947, 0.3322, 0.0149], ["Ga", 0.1666, 0.6664, 0.0564], ["Ga", 0.3329, 0.9999, 0.0556], ["Ga", 0.1663, 0.1671, 0.0572], ["Ga", 0.3335, 0.5004, 0.0563], ["Ga", 0.4997, 0.8343, 0.0557], ["Ga", 0.5012, 0.3347, 0.0563], ["Ga", 0.6672, 0.6669, 0.0567], ["Ga", 0.8342, 0.0001, 0.0569], ["Ga", 0.6652, 0.166, 0.0561], ["Ga", 0.833, 0.4998, 0.0565], ["Ga", 0.9997, 0.8334, 0.0563], ["Ga", 0.9995, 0.3334, 0.0569], ["N", 0.0, 0.5, 0.0703], ["N", 0.1667, 0.8333, 0.0703], ["N", 0.0, 0.0, 0.0703], ["N", 0.1667, 0.3333, 0.0703], ["N", 0.3333, 0.6667, 0.0703], ["N", 0.3333, 0.1667, 0.0703], ["N", 0.5, 0.5, 0.0703], ["N", 0.6667, 0.8333, 0.0703], ["N", 0.5, 0.0, 0.0703], ["N", 0.6667, 0.3333, 0.0703], ["N", 0.8333, 0.6667, 0.0703], ["N", 0.8333, 0.1667, 0.0703], ["Ga", 0.0, 0.5, 0.1128], ["Ga", 0.1667, 0.8333, 0.1128], ["Ga", 0.0, 0.0, 0.1128], ["Ga", 0.1667, 0.3333, 0.1128], ["Ga", 0.3333, 0.6667, 0.1128], ["Ga", 0.3333, 0.1667, 0.1128], ["Ga", 0.5, 0.5, 0.1128], ["Ga", 0.6667, 0.8333, 0.1128], ["Ga", 0.5, 0.0, 0.1128], ["Ga", 0.6667, 0.3333, 0.1128], ["Ga", 0.8333, 0.6667, 0.1128], ["Ga", 0.8333, 0.1667, 0.1128], ["N", 0.1667, 0.6667, 0.1267], ["N", 0.3333, 1.0, 0.1267], ["N", 0.1667, 0.1667, 0.1267], ["N", 0.3333, 0.5, 0.1267], ["N", 0.5, 0.8333, 0.1267], ["N", 0.5, 0.3333, 0.1267], ["N", 0.6667, 0.6667, 0.1267], ["N", 0.8333, 1.0, 0.1267], ["N", 0.6667, 0.1667, 0.1267], ["N", 0.8333, 0.5, 0.1267], ["N", 0.0, 0.8333, 0.1267], ["N", 1.0, 0.3333, 0.1267], ["Ga", 0.1667, 0.6667, 0.1693], ["Ga", 0.3333, 1.0, 0.1693], ["Ga", 0.1667, 0.1667, 0.1693], ["Ga", 0.3333, 0.5, 0.1693], ["Ga", 0.5, 0.8333, 0.1693], ["Ga", 0.5, 0.3333, 0.1693], ["Ga", 0.6667, 0.6667, 0.1693], ["Ga", 0.8333, 1.0, 0.1693], ["Ga", 0.6667, 0.1667, 0.1693], ["Ga", 0.8333, 0.5, 0.1693], ["Ga", 0.0, 0.8333, 0.1693], ["Ga", 1.0, 0.3333, 0.1693], ["N", 0.0, 0.5, 0.1832], ["N", 0.1667, 0.8333, 0.1832], ["N", 0.0, 0.0, 0.1832], ["N", 0.1667, 0.3333, 0.1832], ["N", 0.3333, 0.6667, 0.1832], ["N", 0.3333, 0.1667, 0.1832], ["N", 0.5, 0.5, 0.1832], ["N", 0.6667, 0.8333, 0.1832], ["N", 0.5, 0.0, 0.1832], ["N", 0.6667, 0.3333, 0.1832], ["N", 0.8333, 0.6667, 0.1832], ["N", 0.8333, 0.1667, 0.1832], ["Ga", 0.0, 0.5, 0.2257], ["Ga", 0.1667, 0.8333, 0.2257], ["Ga", 0.0, 0.0, 0.2257], ["Ga", 0.1667, 0.3333, 0.2257], ["Ga", 0.3333, 0.6667, 0.2257], ["Ga", 0.3333, 0.1667, 0.2257], ["Ga", 0.5, 0.5, 0.2257], ["Ga", 0.6667, 0.8333, 0.2257], ["Ga", 0.5, 0.0, 0.2257], ["Ga", 0.6667, 0.3333, 0.2257], ["Ga", 0.8333, 0.6667, 0.2257], ["Ga", 0.8333, 0.1667, 0.2257], ["N", 0.1667, 0.6667, 0.2396], ["N", 0.3333, 1.0, 0.2396], ["N", 0.1667, 0.1667, 0.2396], ["N", 0.3333, 0.5, 0.2396], ["N", 0.5, 0.8333, 0.2396], ["N", 0.5, 0.3333, 0.2396], ["N", 0.6667, 0.6667, 0.2396], ["N", 0.8333, 1.0, 0.2396], ["N", 0.6667, 0.1667, 0.2396], ["N", 0.8333, 0.5, 0.2396], ["N", 0.0, 0.8333, 0.2396], ["N", 1.0, 0.3333, 0.2396], ["H", 0.3333, 1.0, 0.2617], ["H", 0.1667, 0.1667, 0.2617], ["H", 0.3333, 0.5, 0.2617], ["H", 0.5, 0.8333, 0.2617], ["H", 0.6667, 0.6667, 0.2617], ["H", 0.6667, 0.1667, 0.2617], ["H", 0.8333, 0.5, 0.2617], ["H", 0.0, 0.8333, 0.2617], ["H", 1.0, 0.3333, 0.2617], ["O", 0.1619, 0.8839, 0.7], ["Zr", 0.9029, 0.9268, 0.7379], ["O", 0.9148, 0.6136, 0.7696], ["O", 0.3039, 0.2623, 0.7052], ["O", 0.4372, 0.6622, 0.8063], ["O", 0.966, 0.0834, 0.8132], ["O", 0.8327, 0.6917, 0.6506], ["Lu", 0.2791, 0.0188, 0.9405], ["O", 0.8506, 0.7435, 0.7104], ["Lu", 0.0292, 0.1764, 0.6726], ["O", 0.4625, 0.8839, 0.7041], ["O", 0.6859, 0.8413, 0.9618], ["Lu", 0.9956, 0.1864, 0.9329], ["O", 0.3493, 0.28, 0.7695], ["O", 0.3258, 0.6693, 0.9586], ["O", 0.6412, 0.1388, 0.7839], ["O", 0.8009, 0.3581, 0.8238], ["Lu", 0.6665, 0.4933, 0.9337], ["O", 0.3507, 0.5473, 0.7031], ["Zr", 0.8254, 0.1873, 0.8098], ["Zr", 0.8429, 0.3545, 0.6821], ["O", 0.763, 0.84, 0.8572], ["O", 0.5498, 0.5746, 0.7585], ["Lu", 0.136, 0.2306, 0.7885], ["O", 0.2058, 0.7028, 0.815], ["Lu", 0.6087, 0.7809, 0.7726], ["Zr", 0.1478, 0.6377, 0.9374], ["O", 0.3258, 0.1411, 0.6495], ["Zr", 0.6823, 0.1696, 0.9363], ["O", 0.1813, 0.5164, 0.8511], ["O", 0.5709, 0.4743, 0.7081], ["Lu", 0.4542, 0.881, 0.8102], ["O", 0.1717, 0.696, 0.7562], ["O", 0.0202, 0.3438, 0.695], ["O", 0.0714, 0.8773, 0.7502], ["O", 0.7068, 0.6147, 0.8221], ["O", 0.4636, 0.8476, 0.7633], ["O", 0.3451, 0.9939, 0.7985], ["O", 0.5822, 0.9125, 0.9081], ["O", 0.338, 0.0694, 0.8966], ["Zr", 0.1874, 0.5079, 0.6734], ["Zr", 0.3829, 0.4268, 0.7336], ["Lu", 0.3048, 0.8531, 0.6712], ["O", 0.6785, 0.3261, 0.9577], ["O", 0.1309, 0.8229, 0.6451], ["O", 0.6823, 0.6836, 0.9128], ["Zr", 0.0407, 0.6951, 0.727], ["O", 0.3837, 0.8582, 0.8543], ["Lu", 0.5168, 0.7167, 0.9333], ["O", 0.4694, 0.2652, 0.8259], ["O", 0.1763, 0.28, 0.8996], ["O", 0.267, 0.4883, 0.7606], ["O", 0.6584, 0.8232, 0.6528], ["O", 0.5095, 0.5277, 0.9598], ["Lu", 0.6457, 0.991, 0.6741], ["Lu", 0.3318, 0.6948, 0.732], ["O", 0.051, 0.5365, 0.8983], ["O", 0.999, 0.0034, 0.645], ["Zr", 0.1557, 0.6746, 0.8635], ["Lu", 0.8596, 0.3774, 0.873], ["O", 0.2684, 0.3845, 0.8209], ["Lu", 0.4989, 0.272, 0.8746], ["O", 0.0242, 0.0198, 0.9604], ["O", 0.9884, 0.8071, 0.8185], ["O", 0.7197, 0.4549, 0.8857], ["O", 0.8335, 0.179, 0.8517], ["O", 0.6464, 0.4127, 0.7814], ["O", 0.4786, 0.4725, 0.8582], ["Lu", 0.4882, 0.4622, 0.8086], ["O", 0.3085, 0.6779, 0.6479], ["Zr", 0.4344, 0.9533, 0.8912], ["O", 0.1561, 0.8122, 0.9588], ["Zr", 0.8379, 0.5464, 0.8097], ["O", 0.6789, 0.3358, 0.6541], ["O", 0.1727, 0.6566, 0.6996], ["O", 0.5108, 0.4875, 0.6493], ["Zr", 0.4869, 0.1956, 0.7858], ["O", 0.0626, 0.1105, 0.751], ["O", 0.6858, 0.9429, 0.8074], ["Lu", 0.6545, 0.6507, 0.6758], ["O", 0.8388, 0.1588, 0.6518], ["O", 0.7092, 0.1725, 0.7028], ["O", 0.0152, 0.0144, 0.6995], ["O", 0.9614, 0.5946, 0.8493], ["O", 0.8134, 0.1441, 0.9619], ["Zr", 0.2845, 0.4311, 0.8714], ["O", 0.36, 0.5584, 0.905], ["Lu", 0.6849, 0.6242, 0.8694], ["Zr", 0.8553, 0.878, 0.8181], ["O", 0.4372, 0.1164, 0.7419], ["O", 0.8496, 0.2279, 0.9088], ["O", 0.479, 0.0246, 0.954], ["O", 0.2427, 0.7934, 0.9038], ["O", 0.4949, 0.9912, 0.648], ["Lu", 0.5825, 0.0411, 0.7385], ["O", 0.02, 0.3398, 0.7946], ["O", 0.3291, 0.2006, 0.9618], ["O", 0.8666, 0.5017, 0.7122], ["O", 0.6044, 0.1602, 0.8906], ["O", 0.9983, 0.5016, 0.9609], ["Lu", 0.2284, 0.0748, 0.7294], ["O", 0.9084, 0.9994, 0.908], ["O", 0.829, 0.6574, 0.9602], ["O", 0.8137, 0.8131, 0.7749], ["O", 0.7189, 0.9265, 0.7336], ["O", 0.4756, 0.3591, 0.9118], ["Lu", 0.7222, 0.5413, 0.7431], ["Zr", 0.0028, 0.8601, 0.6707], ["Lu", 0.7699, 0.0104, 0.881], ["O", 0.1814, 0.3489, 0.6482], ["Lu", 0.8524, 0.8431, 0.9402], ["O", 1.0, 0.4817, 0.6507], ["Zr", 0.222, 0.5332, 0.8028], ["Lu", 0.1411, 0.8257, 0.7893], ["O", 0.1486, 0.3352, 0.9617], ["Lu", 0.3265, 0.3696, 0.9373], ["Lu", 0.4735, 0.3071, 0.6729]]}, "structure_after_r2scan": {"lattice_angstrom": [[9.567, 5.524, 0.0], [-9.567, 5.524, 0.0], [0.0, 0.0, 46.032]], "sites_fractional": [["Ga", 0.0014, 0.4992, 0.6113], ["Ga", 0.162, 0.8306, 0.6061], ["Ga", 0.9996, 0.9996, 0.6056], ["Ga", 0.1709, 0.3346, 0.6082], ["Ga", 0.3332, 0.6686, 0.6086], ["Ga", 0.3304, 0.1599, 0.6106], ["Ga", 0.5008, 0.4966, 0.6096], ["Ga", 0.6659, 0.8311, 0.6115], ["Ga", 0.4988, 0.0001, 0.6084], ["Ga", 0.6698, 0.3332, 0.6129], ["Ga", 0.8336, 0.6678, 0.6102], ["Ga", 0.8354, 0.166, 0.6107], ["N", 0.164, 0.6631, 0.5949], ["N", 0.3319, 0.9968, 0.5945], ["N", 0.1691, 0.1679, 0.5948], ["N", 0.337, 0.5024, 0.5957], ["N", 0.5021, 0.8331, 0.5958], ["N", 0.5019, 0.3295, 0.5967], ["N", 0.6665, 0.6663, 0.5963], ["N", 0.8292, 0.998, 0.5957], ["N", 0.6695, 0.1684, 0.5968], ["N", 0.8343, 0.5004, 0.5975], ["N", 0.9955, 0.8307, 0.5937], ["N", 0.0007, 0.3323, 0.5961], ["Ga", 0.1658, 0.6653, 0.5529], ["Ga", 0.3336, 0.0003, 0.5527], ["Ga", 0.1681, 0.1675, 0.5527], ["Ga", 0.3343, 0.5006, 0.5532], ["Ga", 0.5008, 0.8333, 0.5534], ["Ga", 0.5008, 0.3325, 0.5541], ["Ga", 0.6669, 0.6671, 0.5537], ["Ga", 0.8315, 0.9997, 0.5532], ["Ga", 0.6675, 0.1678, 0.5539], ["Ga", 0.8333, 0.4998, 0.5542], ["Ga", 0.9987, 0.8322, 0.5521], ["Ga", 0.9997, 0.3332, 0.5536], ["N", 0.0, 0.5, 0.5392], ["N", 0.1667, 0.8333, 0.5392], ["N", 0.0, 0.0, 0.5392], ["N", 0.1667, 0.3333, 0.5392], ["N", 0.3333, 0.6667, 0.5392], ["N", 0.3333, 0.1667, 0.5392], ["N", 0.5, 0.5, 0.5392], ["N", 0.6667, 0.8333, 0.5392], ["N", 0.5, 0.0, 0.5392], ["N", 0.6667, 0.3333, 0.5392], ["N", 0.8333, 0.6667, 0.5392], ["N", 0.8333, 0.1667, 0.5392], ["Ga", 0.0, 0.5, 0.4967], ["Ga", 0.1667, 0.8333, 0.4967], ["Ga", 0.0, 0.0, 0.4967], ["Ga", 0.1667, 0.3333, 0.4967], ["Ga", 0.3333, 0.6667, 0.4967], ["Ga", 0.3333, 0.1667, 0.4967], ["Ga", 0.5, 0.5, 0.4967], ["Ga", 0.6667, 0.8333, 0.4967], ["Ga", 0.5, 0.0, 0.4967], ["Ga", 0.6667, 0.3333, 0.4967], ["Ga", 0.8333, 0.6667, 0.4967], ["Ga", 0.8333, 0.1667, 0.4967], ["N", 0.1667, 0.6667, 0.4828], ["N", 0.3333, 1.0, 0.4828], ["N", 0.1667, 0.1667, 0.4828], ["N", 0.3333, 0.5, 0.4828], ["N", 0.5, 0.8333, 0.4828], ["N", 0.5, 0.3333, 0.4828], ["N", 0.6667, 0.6667, 0.4828], ["N", 0.8333, 1.0, 0.4828], ["N", 0.6667, 0.1667, 0.4828], ["N", 0.8333, 0.5, 0.4828], ["N", 0.0, 0.8333, 0.4828], ["N", 1.0, 0.3333, 0.4828], ["Ga", 0.1667, 0.6667, 0.4403], ["Ga", 0.3333, 1.0, 0.4403], ["Ga", 0.1667, 0.1667, 0.4403], ["Ga", 0.3333, 0.5, 0.4403], ["Ga", 0.5, 0.8333, 0.4403], ["Ga", 0.5, 0.3333, 0.4403], ["Ga", 0.6667, 0.6667, 0.4403], ["Ga", 0.8333, 1.0, 0.4403], ["Ga", 0.6667, 0.1667, 0.4403], ["Ga", 0.8333, 0.5, 0.4403], ["Ga", 0.0, 0.8333, 0.4403], ["Ga", 1.0, 0.3333, 0.4403], ["N", 0.0, 0.5, 0.4264], ["N", 0.1667, 0.8333, 0.4264], ["N", 0.0, 0.0, 0.4264], ["N", 0.1667, 0.3333, 0.4264], ["N", 0.3333, 0.6667, 0.4264], ["N", 0.3333, 0.1667, 0.4264], ["N", 0.5, 0.5, 0.4264], ["N", 0.6667, 0.8333, 0.4264], ["N", 0.5, 0.0, 0.4264], ["N", 0.6667, 0.3333, 0.4264], ["N", 0.8333, 0.6667, 0.4264], ["N", 0.8333, 0.1667, 0.4264], ["Ga", 0.0, 0.5, 0.3838], ["Ga", 0.1667, 0.8333, 0.3838], ["Ga", 0.0, 0.0, 0.3838], ["Ga", 0.1667, 0.3333, 0.3838], ["Ga", 0.3333, 0.6667, 0.3838], ["Ga", 0.3333, 0.1667, 0.3838], ["Ga", 0.5, 0.5, 0.3838], ["Ga", 0.6667, 0.8333, 0.3838], ["Ga", 0.5, 0.0, 0.3838], ["Ga", 0.6667, 0.3333, 0.3838], ["Ga", 0.8333, 0.6667, 0.3838], ["Ga", 0.8333, 0.1667, 0.3838], ["N", 0.1667, 0.6667, 0.3699], ["N", 0.3333, 1.0, 0.3699], ["N", 0.1667, 0.1667, 0.3699], ["N", 0.3333, 0.5, 0.3699], ["N", 0.5, 0.8333, 0.3699], ["N", 0.5, 0.3333, 0.3699], ["N", 0.6667, 0.6667, 0.3699], ["N", 0.8333, 1.0, 0.3699], ["N", 0.6667, 0.1667, 0.3699], ["N", 0.8333, 0.5, 0.3699], ["N", 0.0, 0.8333, 0.3699], ["N", 1.0, 0.3333, 0.3699], ["H", 0.3333, 1.0, 0.3478], ["H", 0.1667, 0.1667, 0.3478], ["H", 0.3333, 0.5, 0.3478], ["H", 0.5, 0.8333, 0.3478], ["H", 0.6667, 0.6667, 0.3478], ["H", 0.6667, 0.1667, 0.3478], ["H", 0.8333, 0.5, 0.3478], ["H", 0.0, 0.8333, 0.3478], ["H", 1.0, 0.3333, 0.3478], ["Ga", 0.9974, 0.4983, 0.0004], ["Ga", 0.1643, 0.8294, 0.9998], ["Ga", 0.0088, 0.0047, 0.9999], ["Ga", 0.1626, 0.3344, 0.001], ["Ga", 0.3322, 0.6677, 0.9998], ["Ga", 0.3347, 0.1728, 0.9999], ["Ga", 0.5032, 0.5072, 0.0003], ["Ga", 0.6688, 0.8367, 0.0017], ["Ga", 0.4965, 0.0007, 0.9965], ["Ga", 0.6683, 0.3342, 0.9999], ["Ga", 0.8342, 0.6662, 0.9998], ["Ga", 0.8324, 0.1647, 0.0015], ["N", 0.1662, 0.6658, 0.0143], ["N", 0.332, 0.0014, 0.0123], ["N", 0.169, 0.1707, 0.0148], ["N", 0.3333, 0.5021, 0.0137], ["N", 0.499, 0.8369, 0.0129], ["N", 0.5032, 0.338, 0.0132], ["N", 0.6691, 0.6694, 0.0147], ["N", 0.8394, 0.0015, 0.0143], ["N", 0.6629, 0.1647, 0.0133], ["N", 0.8323, 0.4998, 0.0141], ["N", 0.0009, 0.8338, 0.0137], ["N", 0.9965, 0.3331, 0.0148], ["Ga", 0.1667, 0.6666, 0.0564], ["Ga", 0.3336, 0.0001, 0.0555], ["Ga", 0.1668, 0.167, 0.0566], ["Ga", 0.3335, 0.5005, 0.0562], ["Ga", 0.4995, 0.8344, 0.0558], ["Ga", 0.5006, 0.3341, 0.056], ["Ga", 0.6672, 0.6668, 0.0566], ["Ga", 0.8348, 0.0003, 0.0565], ["Ga", 0.6654, 0.1659, 0.0559], ["Ga", 0.8332, 0.5001, 0.0563], ["Ga", 0.0, 0.8333, 0.0561], ["Ga", 0.9996, 0.3336, 0.0567], ["N", 0.0, 0.5, 0.0703], ["N", 0.1667, 0.8333, 0.0703], ["N", 0.0, 0.0, 0.0703], ["N", 0.1667, 0.3333, 0.0703], ["N", 0.3333, 0.6667, 0.0703], ["N", 0.3333, 0.1667, 0.0703], ["N", 0.5, 0.5, 0.0703], ["N", 0.6667, 0.8333, 0.0703], ["N", 0.5, 0.0, 0.0703], ["N", 0.6667, 0.3333, 0.0703], ["N", 0.8333, 0.6667, 0.0703], ["N", 0.8333, 0.1667, 0.0703], ["Ga", 0.0, 0.5, 0.1128], ["Ga", 0.1667, 0.8333, 0.1128], ["Ga", 0.0, 0.0, 0.1128], ["Ga", 0.1667, 0.3333, 0.1128], ["Ga", 0.3333, 0.6667, 0.1128], ["Ga", 0.3333, 0.1667, 0.1128], ["Ga", 0.5, 0.5, 0.1128], ["Ga", 0.6667, 0.8333, 0.1128], ["Ga", 0.5, 0.0, 0.1128], ["Ga", 0.6667, 0.3333, 0.1128], ["Ga", 0.8333, 0.6667, 0.1128], ["Ga", 0.8333, 0.1667, 0.1128], ["N", 0.1667, 0.6667, 0.1267], ["N", 0.3333, 1.0, 0.1267], ["N", 0.1667, 0.1667, 0.1267], ["N", 0.3333, 0.5, 0.1267], ["N", 0.5, 0.8333, 0.1267], ["N", 0.5, 0.3333, 0.1267], ["N", 0.6667, 0.6667, 0.1267], ["N", 0.8333, 1.0, 0.1267], ["N", 0.6667, 0.1667, 0.1267], ["N", 0.8333, 0.5, 0.1267], ["N", 0.0, 0.8333, 0.1267], ["N", 1.0, 0.3333, 0.1267], ["Ga", 0.1667, 0.6667, 0.1693], ["Ga", 0.3333, 1.0, 0.1693], ["Ga", 0.1667, 0.1667, 0.1693], ["Ga", 0.3333, 0.5, 0.1693], ["Ga", 0.5, 0.8333, 0.1693], ["Ga", 0.5, 0.3333, 0.1693], ["Ga", 0.6667, 0.6667, 0.1693], ["Ga", 0.8333, 1.0, 0.1693], ["Ga", 0.6667, 0.1667, 0.1693], ["Ga", 0.8333, 0.5, 0.1693], ["Ga", 0.0, 0.8333, 0.1693], ["Ga", 1.0, 0.3333, 0.1693], ["N", 0.0, 0.5, 0.1832], ["N", 0.1667, 0.8333, 0.1832], ["N", 0.0, 0.0, 0.1832], ["N", 0.1667, 0.3333, 0.1832], ["N", 0.3333, 0.6667, 0.1832], ["N", 0.3333, 0.1667, 0.1832], ["N", 0.5, 0.5, 0.1832], ["N", 0.6667, 0.8333, 0.1832], ["N", 0.5, 0.0, 0.1832], ["N", 0.6667, 0.3333, 0.1832], ["N", 0.8333, 0.6667, 0.1832], ["N", 0.8333, 0.1667, 0.1832], ["Ga", 0.0, 0.5, 0.2257], ["Ga", 0.1667, 0.8333, 0.2257], ["Ga", 0.0, 0.0, 0.2257], ["Ga", 0.1667, 0.3333, 0.2257], ["Ga", 0.3333, 0.6667, 0.2257], ["Ga", 0.3333, 0.1667, 0.2257], ["Ga", 0.5, 0.5, 0.2257], ["Ga", 0.6667, 0.8333, 0.2257], ["Ga", 0.5, 0.0, 0.2257], ["Ga", 0.6667, 0.3333, 0.2257], ["Ga", 0.8333, 0.6667, 0.2257], ["Ga", 0.8333, 0.1667, 0.2257], ["N", 0.1667, 0.6667, 0.2396], ["N", 0.3333, 1.0, 0.2396], ["N", 0.1667, 0.1667, 0.2396], ["N", 0.3333, 0.5, 0.2396], ["N", 0.5, 0.8333, 0.2396], ["N", 0.5, 0.3333, 0.2396], ["N", 0.6667, 0.6667, 0.2396], ["N", 0.8333, 1.0, 0.2396], ["N", 0.6667, 0.1667, 0.2396], ["N", 0.8333, 0.5, 0.2396], ["N", 0.0, 0.8333, 0.2396], ["N", 1.0, 0.3333, 0.2396], ["H", 0.3333, 1.0, 0.2617], ["H", 0.1667, 0.1667, 0.2617], ["H", 0.3333, 0.5, 0.2617], ["H", 0.5, 0.8333, 0.2617], ["H", 0.6667, 0.6667, 0.2617], ["H", 0.6667, 0.1667, 0.2617], ["H", 0.8333, 0.5, 0.2617], ["H", 0.0, 0.8333, 0.2617], ["H", 1.0, 0.3333, 0.2617], ["O", 0.1654, 0.8797, 0.7005], ["Zr", 0.9109, 0.929, 0.7391], ["O", 0.9213, 0.6169, 0.7711], ["O", 0.3129, 0.2634, 0.706], ["O", 0.439, 0.662, 0.8072], ["O", 0.9645, 0.0965, 0.8098], ["O", 0.8356, 0.6919, 0.651], ["Lu", 0.2135, 0.0054, 0.9366], ["O", 0.8521, 0.7444, 0.7116], ["Lu", 0.0299, 0.1729, 0.6727], ["O", 0.4691, 0.8815, 0.7048], ["O", 0.6762, 0.8399, 0.9622], ["Lu", 0.9934, 0.1991, 0.9304], ["O", 0.3587, 0.2874, 0.7709], ["O", 0.3261, 0.6704, 0.959], ["O", 0.648, 0.1428, 0.7834], ["O", 0.7851, 0.3423, 0.8261], ["Lu", 0.6678, 0.4952, 0.933], ["O", 0.3557, 0.5462, 0.7041], ["Zr", 0.8248, 0.1836, 0.8107], ["Zr", 0.8474, 0.3559, 0.6828], ["O", 0.779, 0.8431, 0.858], ["O", 0.5582, 0.5827, 0.7588], ["Lu", 0.1401, 0.2474, 0.7859], ["O", 0.2127, 0.71, 0.8161], ["Lu", 0.6198, 0.7874, 0.7757], ["Zr", 0.1512, 0.64, 0.9367], ["O", 0.3291, 0.1474, 0.6496], ["Zr", 0.6805, 0.1741, 0.9374], ["O", 0.1856, 0.5246, 0.8516], ["O", 0.5776, 0.4754, 0.7085], ["Lu", 0.4527, 0.8777, 0.8123], ["O", 0.1797, 0.6956, 0.7579], ["O", 0.0226, 0.3409, 0.6956], ["O", 0.0782, 0.8769, 0.751], ["O", 0.7166, 0.6147, 0.8216], ["O", 0.4722, 0.8489, 0.7646], ["O", 0.3524, 0.9953, 0.7991], ["O", 0.5699, 0.9012, 0.9064], ["O", 0.3289, 0.077, 0.8965], ["Zr", 0.192, 0.5045, 0.6746], ["Zr", 0.3913, 0.4271, 0.7344], ["Lu", 0.3062, 0.845, 0.6721], ["O", 0.6777, 0.3316, 0.9585], ["O", 0.1364, 0.8245, 0.6455], ["O", 0.68, 0.6848, 0.9122], ["Zr", 0.0488, 0.6937, 0.7288], ["O", 0.3798, 0.8636, 0.8568], ["Lu", 0.5104, 0.7143, 0.9323], ["O", 0.4761, 0.2717, 0.8262], ["O", 0.1763, 0.2801, 0.8996], ["O", 0.2675, 0.4791, 0.7619], ["O", 0.6604, 0.8245, 0.6529], ["O", 0.5073, 0.5241, 0.9598], ["Lu", 0.6465, 0.9932, 0.6739], ["Lu", 0.3398, 0.6939, 0.7336], ["O", 0.0521, 0.5408, 0.8975], ["O", 0.0007, 0.0003, 0.6452], ["Zr", 0.1527, 0.6819, 0.863], ["Lu", 0.8625, 0.379, 0.8731], ["O", 0.2662, 0.3847, 0.8216], ["Lu", 0.4958, 0.2696, 0.8747], ["O", 0.0323, 0.007, 0.959], ["O", 0.0354, 0.8669, 0.8238], ["O", 0.7237, 0.4559, 0.8867], ["O", 0.8404, 0.1793, 0.853], ["O", 0.6513, 0.4108, 0.7803], ["O", 0.4815, 0.4834, 0.8578], ["Lu", 0.4868, 0.4644, 0.8086], ["O", 0.3096, 0.6722, 0.6484], ["Zr", 0.4225, 0.9547, 0.8944], ["O", 0.1639, 0.8166, 0.9592], ["Zr", 0.8268, 0.5235, 0.8087], ["O", 0.6834, 0.3357, 0.6541], ["O", 0.1783, 0.6532, 0.701], ["O", 0.5171, 0.4903, 0.6496], ["Zr", 0.4895, 0.1957, 0.7861], ["O", 0.0757, 0.1129, 0.7505], ["O", 0.6828, 0.9459, 0.8117], ["Lu", 0.6584, 0.6538, 0.6764], ["O", 0.841, 0.1583, 0.6519], ["O", 0.7113, 0.1739, 0.7029], ["O", 0.0202, 0.0122, 0.6998], ["O", 0.9607, 0.5968, 0.8465], ["O", 0.8203, 0.1516, 0.9617], ["Zr", 0.2851, 0.4341, 0.8713], ["O", 0.3466, 0.5591, 0.9057], ["Lu", 0.6915, 0.624, 0.8686], ["Zr", 0.8774, 0.8939, 0.8195], ["O", 0.4404, 0.1151, 0.7426], ["O", 0.8474, 0.2382, 0.9088], ["O", 0.5, 0.0211, 0.9555], ["O", 0.2212, 0.801, 0.9042], ["O", 0.4927, 0.989, 0.6483], ["Lu", 0.5897, 0.0421, 0.7396], ["O", 0.0199, 0.3546, 0.7957], ["O", 0.3279, 0.1875, 0.96], ["O", 0.874, 0.5039, 0.7132], ["O", 0.595, 0.1568, 0.8932], ["O", 0.0033, 0.507, 0.9608], ["Lu", 0.234, 0.0712, 0.7288], ["O", 0.8998, 0.0048, 0.9089], ["O", 0.8283, 0.6625, 0.9599], ["O", 0.8277, 0.8221, 0.7775], ["O", 0.7315, 0.9356, 0.7368], ["O", 0.4772, 0.3711, 0.9102], ["Lu", 0.7299, 0.5478, 0.743], ["Zr", 0.0065, 0.8581, 0.6712], ["Lu", 0.7581, 0.0018, 0.88], ["O", 0.1829, 0.3464, 0.6487], ["Lu", 0.8391, 0.8434, 0.94], ["O", 0.0038, 0.4815, 0.6514], ["Zr", 0.2215, 0.5364, 0.8039], ["Lu", 0.1449, 0.8312, 0.7914], ["O", 0.1472, 0.3292, 0.9617], ["Lu", 0.3264, 0.3643, 0.9375], ["Lu", 0.4806, 0.3094, 0.6732]]}, "definitions": "The barrier for holes is the channel's valence edge less the insulator's, and that for electrons is the insulator's conduction edge less the channel's. By our own rule, the glass's valence edge passes over one filled level for every 20 anions, which in oxides usually puts it 0.2 to 0.7 eV under the highest, and with nitrogen can put it further. Its conduction edge passes over up to as many empty levels that are spread over fewer than ten atoms.", "run_times": ["r²SCAN and HSE06 on the channel's crystal (4 atoms): 11 s on 16 vCPUs (Intel Xeon).", "melt, quench and vibrations of the glass with PET-MAD, 6 runs (100 atoms): 1,894 to 2,668 s each on 4 vCPUs (AMD EPYC).", "r²SCAN relaxation of the glass in the DFT code, 6 runs (100 atoms): 216 to 602 s each on 16 vCPUs (AMD EPYC).", "levels of the glass in the DFT code, once with HSE06 and twice with dielectric-dependent PBE0, 6 runs (100 atoms): 391 to 844 s each on 16 vCPUs (AMD EPYC, Intel Xeon).", "melt and quench of the insulator on the channel with PET-MAD, 10 runs (285 atoms): 1,438 to 1,776 s each on 16 vCPUs (AMD EPYC).", "r²SCAN relaxation of the stack in the DFT code, 10 runs (375 atoms): 479 to 1,778 s each on 16 vCPUs (AMD EPYC, Intel Xeon)."]}